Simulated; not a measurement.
{"formula": "AgHgVO4", "space_group": "C2", "property": "elastic stiffness", "method": {"name": "r²SCAN, from the stresses under small strains with the atoms relaxed, at 0 K", "program": "dft", "known_error": "In our tests of r²SCAN on semiconductors and insulators without moments, the bulk modulus was typically 6% from the measured one (167 crystals), and the shear modulus 4%, mostly too high (57)."}, "notes": ["The values leave out spin–orbit coupling.", "The remaining notes are on the crystal's structure and ground state.", "A real form can lie above another if it is made at high pressure or temperature. DFT can also misrank two forms, as r²SCAN puts rutile above anatase, and hcp Co above bcc.", "r²SCAN puts Cu's and Ag's filled d levels too high, so such a compound's gap is typically 0.8 to 1.5 eV too narrow, and can close."], "caution": "Some of these results are doubtful; see the notes after them.", "values": {"bulk_modulus_GPa": null, "shear_modulus_GPa": null, "young_modulus_GPa": null, "poisson_ratio": null, "elastically_stable": null, "elastic_constants_GPa": null, "density_g_per_cm3": 7.08}, "structure": {"cell": {"a": 10.321, "b": 5.438, "c": 7.158, "beta": 98.43}, "sites": [["Ag", "4c", 0.1331, 0, 0.2173], ["Hg", "2a", 0, 0.5253, 0], ["Hg", "2b", 0, 0.4858, 0.5], ["V", "4c", 0.187, 0.9894, 0.7283], ["O", "4c", 0.1355, 0.1364, 0.5239], ["O", "4c", 0.117, 0.1157, 0.9029], ["O", "4c", 0.1379, 0.5419, 0.2328], ["O", "4c", 0.1434, 0.6827, 0.7146]], "relaxed_in": "r²SCAN", "starting_structure": "a measured one from the Crystallography Open Database"}, "ground_state": {"method": "r²SCAN", "program": "dft", "energy_above_hull_meV_per_atom": 28, "magnetic_order": "none"}, "notes_on_the_results": {"notes": ["A strain of about 1% moves atoms by up to 0.19 Å, too far for the stresses to be taken as linear in it, so there are no reliable elastic constants. The crystal is very soft along that motion, or unstable. Atoms of the site O1, counting that element's sites in the structure's order, move furthest, one of them roughly along b, under the strain ε₂ = +1%, ε₄ = −1.5% (x along a and y in the plane of a and b).", "A linear fit to the stresses all the same gives, in GPa, C₁₁ = 106, C₁₂ = 47.1, C₁₃ = 68.1, C₂₂ = 80.6, C₂₃ = 58.1, C₃₃ = 120, C₄₄ = 1.7, C₅₅ = 25.1, C₆₆ = 3.2, C₁₅ = 15.4, C₂₅ = 11.5, C₃₅ = 12.1, C₄₆ = −11.9 (atoms relaxed under strains of about 1%, x along a and y in the plane of a and b). By those the crystal would be mechanically unstable, but such a fit can't show that it is. These numbers may be far off, and don't count as results.", "The remaining notes are on the crystal's structure and ground state.", "The crystal lies 28 meV per atom above another structure of this formula, one from our own calculations in space group P-1."]}, "run_times": {"this_property": ["r²SCAN relaxation in a fixed cell for the elastic constants, 8 runs (14 atoms, 96 k-points): from 26 s (7 steps) to 63 s (9 steps) on 16 vCPUs (AMD EPYC), summing to 5.6 min."]}}